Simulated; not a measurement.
{"material": "amorphous Si₀.₈Al₀.₂O₀.₇₆N₀.₇₆ on GaN", "family": "amorphous insulators on GaN and silicon carbide", "design": {"channel": "GaN", "host": "Si", "guest": "Al", "share": 0.2, "nitrogen": 0.5}, "what": "one periodic stack of amorphous Si₀.₈Al₀.₂O₀.₇₆N₀.₇₆ and GaN(0001), with two interfaces", "formula": "Al11Ga120H18N165O46Si44", "method": "Quenched from the melt with the learned potential PET-MAD, and partly relaxed in r²SCAN with the channel's inner planes held. The barriers use this stack's line-up, HSE06 edges for the channel, and dielectric-dependent PBE0 edges for the vibrating glass. The channel is two mirrored halves, whose backs are capped with hydrogen and face each other across a gap.", "check_against_measurements": {"summary": "Barriers for holes were compared with 18 photoemission values from three groups, mostly of simple oxides on GaN. A change of insulator within one group's values was 0.63 eV off, against 1.03 eV for predicting no change, but among the metal oxides alone it was hardly better than predicting no change. Barriers for electrons failed the same check (1.6 eV off, no better than no change), and oxynitrides, the interface's own dipole and the other properties are unchecked.", "properties": {"barrier for holes": {"bar": "missed, with an error in a change of 0.63 eV, where 0.5 was allowed and predicting no change gives 1.03", "least_change_taken_as_resolved": "0.65 eV"}}, "failed": {"barrier for electrons": "an error in a change of 1.63 eV, against a bar of 0.50 and 1.60 for predicting no change"}}, "known_limit": "Against 12 measured cases on GaN and SiC, ten of this method's conduction edges were within about 0.8 eV, as often high as low. MgO's was about 3 eV too low, and that of an oxide of Al and Ti 1.5 eV too high. So a change in the barrier for electrons between insulators was no better than predicting none.", "caveats": ["By our own rule, a cell is partly crystallised if its cations' strongest Bragg peak is over half a perfect crystal's. Glassy ones have 0.15 to 0.4 of it, and some lie between.", "The hybrid's gaps of these glasses can miss those of real films by about 2 eV either way. Silica's is 9.9 eV against a measured 8.9 (Afanas'ev and Stesmans, 2000), and MgO's barriers on GaN are 2.3 eV for holes and 0.1 for electrons, against a measured 1.2 and 2.8 (Supardan and colleagues, 2019)."], "against_photoemission": "This very pair wasn't compared. In the check's SiO₂ on GaN, the barrier for holes is within 0.1 eV of the median of 2 series of measurements (whose values span 1.2 eV). In the check's Si₃N₄ on GaN, the barrier for holes is 0.53 eV above one group's measured value. Nitrogen moves the valence edge, and this design may miss by another amount.", "quench_ps": 13.8, "partly_crystallised": false, "strongest_bragg_peak_of_the_cations": 0.198, "barriers_ev": {"electrons": 1.778, "holes": 1.184}, "r2scan_gap_at_one_k_point_ev": 0.738, "largest_force_left_ev_angstrom": 0.101, "structure_from_learned_potential": {"lattice_angstrom": [[9.567, 5.524, 0.0], [-9.567, 5.524, 0.0], [0.0, 0.0, 47.967]], "sites_fractional": [["Ga", 0.0018, 0.5079, 0.5842], ["Ga", 0.1545, 0.8355, 0.5854], ["Ga", 0.007, 0.0127, 0.5863], ["Ga", 0.1672, 0.3437, 0.5862], ["Ga", 0.3307, 0.6803, 0.5889], ["Ga", 0.3337, 0.1839, 0.5849], ["Ga", 0.5109, 0.5058, 0.5845], ["Ga", 0.6712, 0.8514, 0.5814], ["Ga", 0.5021, 0.0233, 0.5862], ["Ga", 0.6637, 0.3447, 0.5861], ["Ga", 0.8236, 0.6588, 0.5854], ["Ga", 0.8392, 0.1836, 0.5829], ["N", 0.1687, 0.6762, 0.5712], ["N", 0.3274, 0.0068, 0.5741], ["N", 0.1664, 0.1773, 0.5707], ["N", 0.3407, 0.5132, 0.5752], ["N", 0.5, 0.8479, 0.5742], ["N", 0.5004, 0.3415, 0.5694], ["N", 0.6664, 0.681, 0.5718], ["N", 0.8406, 0.0138, 0.5718], ["N", 0.6693, 0.1758, 0.5706], ["N", 0.8366, 0.5022, 0.5701], ["N", 0.9881, 0.8359, 0.572], ["N", 0.006, 0.3449, 0.5702], ["Ga", 0.1666, 0.6675, 0.5311], ["Ga", 0.3322, 0.0006, 0.5318], ["Ga", 0.1666, 0.1681, 0.5308], ["Ga", 0.3341, 0.5017, 0.5323], ["Ga", 0.4983, 0.8346, 0.5316], ["Ga", 0.5004, 0.3339, 0.5299], ["Ga", 0.6671, 0.6678, 0.5305], ["Ga", 0.8362, 0.0027, 0.5306], ["Ga", 0.6667, 0.1678, 0.5306], ["Ga", 0.8338, 0.4995, 0.5304], ["Ga", 0.998, 0.8334, 0.5313], ["Ga", 0.0014, 0.3352, 0.5303], ["N", 0.0, 0.5, 0.5174], ["N", 0.1667, 0.8333, 0.5174], ["N", 0.0, 0.0, 0.5174], ["N", 0.1667, 0.3333, 0.5174], ["N", 0.3333, 0.6667, 0.5174], ["N", 0.3333, 0.1667, 0.5174], ["N", 0.5, 0.5, 0.5174], ["N", 0.6667, 0.8333, 0.5174], ["N", 0.5, 0.0, 0.5174], ["N", 0.6667, 0.3333, 0.5174], ["N", 0.8333, 0.6667, 0.5174], ["N", 0.8333, 0.1667, 0.5174], ["Ga", 0.0, 0.5, 0.4766], ["Ga", 0.1667, 0.8333, 0.4766], ["Ga", 0.0, 0.0, 0.4766], ["Ga", 0.1667, 0.3333, 0.4766], ["Ga", 0.3333, 0.6667, 0.4766], ["Ga", 0.3333, 0.1667, 0.4766], ["Ga", 0.5, 0.5, 0.4766], ["Ga", 0.6667, 0.8333, 0.4766], ["Ga", 0.5, 0.0, 0.4766], ["Ga", 0.6667, 0.3333, 0.4766], ["Ga", 0.8333, 0.6667, 0.4766], ["Ga", 0.8333, 0.1667, 0.4766], ["N", 0.1667, 0.6667, 0.4633], ["N", 0.3333, 1.0, 0.4633], ["N", 0.1667, 0.1667, 0.4633], ["N", 0.3333, 0.5, 0.4633], ["N", 0.5, 0.8333, 0.4633], ["N", 0.5, 0.3333, 0.4633], ["N", 0.6667, 0.6667, 0.4633], ["N", 0.8333, 1.0, 0.4633], ["N", 0.6667, 0.1667, 0.4633], ["N", 0.8333, 0.5, 0.4633], ["N", 0.0, 0.8333, 0.4633], ["N", 1.0, 0.3333, 0.4633], ["Ga", 0.1667, 0.6667, 0.4225], ["Ga", 0.3333, 1.0, 0.4225], ["Ga", 0.1667, 0.1667, 0.4225], ["Ga", 0.3333, 0.5, 0.4225], ["Ga", 0.5, 0.8333, 0.4225], ["Ga", 0.5, 0.3333, 0.4225], ["Ga", 0.6667, 0.6667, 0.4225], ["Ga", 0.8333, 1.0, 0.4225], ["Ga", 0.6667, 0.1667, 0.4225], ["Ga", 0.8333, 0.5, 0.4225], ["Ga", 0.0, 0.8333, 0.4225], ["Ga", 1.0, 0.3333, 0.4225], ["N", 0.0, 0.5, 0.4092], ["N", 0.1667, 0.8333, 0.4092], ["N", 0.0, 0.0, 0.4092], ["N", 0.1667, 0.3333, 0.4092], ["N", 0.3333, 0.6667, 0.4092], ["N", 0.3333, 0.1667, 0.4092], ["N", 0.5, 0.5, 0.4092], ["N", 0.6667, 0.8333, 0.4092], ["N", 0.5, 0.0, 0.4092], ["N", 0.6667, 0.3333, 0.4092], ["N", 0.8333, 0.6667, 0.4092], ["N", 0.8333, 0.1667, 0.4092], ["Ga", 0.0, 0.5, 0.3684], ["Ga", 0.1667, 0.8333, 0.3684], ["Ga", 0.0, 0.0, 0.3684], ["Ga", 0.1667, 0.3333, 0.3684], ["Ga", 0.3333, 0.6667, 0.3684], ["Ga", 0.3333, 0.1667, 0.3684], ["Ga", 0.5, 0.5, 0.3684], ["Ga", 0.6667, 0.8333, 0.3684], ["Ga", 0.5, 0.0, 0.3684], ["Ga", 0.6667, 0.3333, 0.3684], ["Ga", 0.8333, 0.6667, 0.3684], ["Ga", 0.8333, 0.1667, 0.3684], ["N", 0.1667, 0.6667, 0.355], ["N", 0.3333, 1.0, 0.355], ["N", 0.1667, 0.1667, 0.355], ["N", 0.3333, 0.5, 0.355], ["N", 0.5, 0.8333, 0.355], ["N", 0.5, 0.3333, 0.355], ["N", 0.6667, 0.6667, 0.355], ["N", 0.8333, 1.0, 0.355], ["N", 0.6667, 0.1667, 0.355], ["N", 0.8333, 0.5, 0.355], ["N", 0.0, 0.8333, 0.355], ["N", 1.0, 0.3333, 0.355], ["H", 0.3333, 1.0, 0.3337], ["H", 0.1667, 0.1667, 0.3337], ["H", 0.3333, 0.5, 0.3337], ["H", 0.5, 0.8333, 0.3337], ["H", 0.6667, 0.6667, 0.3337], ["H", 0.6667, 0.1667, 0.3337], ["H", 0.8333, 0.5, 0.3337], ["H", 0.0, 0.8333, 0.3337], ["H", 1.0, 0.3333, 0.3337], ["Ga", 0.0015, 0.4978, 0.9991], ["Ga", 0.1718, 0.8243, 0.9962], ["Ga", 0.0022, 0.9923, 0.0023], ["Ga", 0.1727, 0.3356, 0.9985], ["Ga", 0.3441, 0.6671, 0.9992], ["Ga", 0.3278, 0.1586, 0.0011], ["Ga", 0.5007, 0.498, 0.9995], ["Ga", 0.6726, 0.8308, 0.0038], ["Ga", 0.5163, 0.0001, 0.0006], ["Ga", 0.6614, 0.3286, 0.9972], ["Ga", 0.8316, 0.6559, 0.001], ["Ga", 0.8466, 0.172, 0.9988], ["N", 0.1736, 0.6641, 0.0117], ["N", 0.3386, 0.9925, 0.0108], ["N", 0.1648, 0.1625, 0.0136], ["N", 0.3373, 0.4997, 0.0135], ["N", 0.5053, 0.8317, 0.015], ["N", 0.4946, 0.3279, 0.0133], ["N", 0.6672, 0.661, 0.015], ["N", 0.8391, 0.0005, 0.0143], ["N", 0.6766, 0.1728, 0.0129], ["N", 0.8308, 0.4905, 0.0131], ["N", 0.006, 0.8238, 0.013], ["N", 0.0069, 0.3361, 0.0131], ["Ga", 0.1677, 0.6665, 0.0532], ["Ga", 0.3336, 0.9979, 0.0533], ["Ga", 0.1666, 0.1671, 0.0543], ["Ga", 0.334, 0.5, 0.0538], ["Ga", 0.4999, 0.8328, 0.0549], ["Ga", 0.5, 0.3333, 0.0538], ["Ga", 0.6662, 0.6652, 0.0549], ["Ga", 0.8342, 0.0011, 0.0547], ["Ga", 0.6688, 0.1689, 0.0536], ["Ga", 0.8325, 0.4978, 0.0537], ["Ga", 0.0011, 0.8312, 0.054], ["Ga", 0.0009, 0.3338, 0.0536], ["N", 0.0, 0.5, 0.0675], ["N", 0.1667, 0.8333, 0.0675], ["N", 0.0, 0.0, 0.0675], ["N", 0.1667, 0.3333, 0.0675], ["N", 0.3333, 0.6667, 0.0675], ["N", 0.3333, 0.1667, 0.0675], ["N", 0.5, 0.5, 0.0675], ["N", 0.6667, 0.8333, 0.0675], ["N", 0.5, 0.0, 0.0675], ["N", 0.6667, 0.3333, 0.0675], ["N", 0.8333, 0.6667, 0.0675], ["N", 0.8333, 0.1667, 0.0675], ["Ga", 0.0, 0.5, 0.1083], ["Ga", 0.1667, 0.8333, 0.1083], ["Ga", 0.0, 0.0, 0.1083], ["Ga", 0.1667, 0.3333, 0.1083], ["Ga", 0.3333, 0.6667, 0.1083], ["Ga", 0.3333, 0.1667, 0.1083], ["Ga", 0.5, 0.5, 0.1083], ["Ga", 0.6667, 0.8333, 0.1083], ["Ga", 0.5, 0.0, 0.1083], ["Ga", 0.6667, 0.3333, 0.1083], ["Ga", 0.8333, 0.6667, 0.1083], ["Ga", 0.8333, 0.1667, 0.1083], ["N", 0.1667, 0.6667, 0.1216], ["N", 0.3333, 1.0, 0.1216], ["N", 0.1667, 0.1667, 0.1216], ["N", 0.3333, 0.5, 0.1216], ["N", 0.5, 0.8333, 0.1216], ["N", 0.5, 0.3333, 0.1216], ["N", 0.6667, 0.6667, 0.1216], ["N", 0.8333, 1.0, 0.1216], ["N", 0.6667, 0.1667, 0.1216], ["N", 0.8333, 0.5, 0.1216], ["N", 0.0, 0.8333, 0.1216], ["N", 1.0, 0.3333, 0.1216], ["Ga", 0.1667, 0.6667, 0.1624], ["Ga", 0.3333, 1.0, 0.1624], ["Ga", 0.1667, 0.1667, 0.1624], ["Ga", 0.3333, 0.5, 0.1624], ["Ga", 0.5, 0.8333, 0.1624], ["Ga", 0.5, 0.3333, 0.1624], ["Ga", 0.6667, 0.6667, 0.1624], ["Ga", 0.8333, 1.0, 0.1624], ["Ga", 0.6667, 0.1667, 0.1624], ["Ga", 0.8333, 0.5, 0.1624], ["Ga", 0.0, 0.8333, 0.1624], ["Ga", 1.0, 0.3333, 0.1624], ["N", 0.0, 0.5, 0.1758], ["N", 0.1667, 0.8333, 0.1758], ["N", 0.0, 0.0, 0.1758], ["N", 0.1667, 0.3333, 0.1758], ["N", 0.3333, 0.6667, 0.1758], ["N", 0.3333, 0.1667, 0.1758], ["N", 0.5, 0.5, 0.1758], ["N", 0.6667, 0.8333, 0.1758], ["N", 0.5, 0.0, 0.1758], ["N", 0.6667, 0.3333, 0.1758], ["N", 0.8333, 0.6667, 0.1758], ["N", 0.8333, 0.1667, 0.1758], ["Ga", 0.0, 0.5, 0.2166], ["Ga", 0.1667, 0.8333, 0.2166], ["Ga", 0.0, 0.0, 0.2166], ["Ga", 0.1667, 0.3333, 0.2166], ["Ga", 0.3333, 0.6667, 0.2166], ["Ga", 0.3333, 0.1667, 0.2166], ["Ga", 0.5, 0.5, 0.2166], ["Ga", 0.6667, 0.8333, 0.2166], ["Ga", 0.5, 0.0, 0.2166], ["Ga", 0.6667, 0.3333, 0.2166], ["Ga", 0.8333, 0.6667, 0.2166], ["Ga", 0.8333, 0.1667, 0.2166], ["N", 0.1667, 0.6667, 0.2299], ["N", 0.3333, 1.0, 0.2299], ["N", 0.1667, 0.1667, 0.2299], ["N", 0.3333, 0.5, 0.2299], ["N", 0.5, 0.8333, 0.2299], ["N", 0.5, 0.3333, 0.2299], ["N", 0.6667, 0.6667, 0.2299], ["N", 0.8333, 1.0, 0.2299], ["N", 0.6667, 0.1667, 0.2299], ["N", 0.8333, 0.5, 0.2299], ["N", 0.0, 0.8333, 0.2299], ["N", 1.0, 0.3333, 0.2299], ["H", 0.3333, 1.0, 0.2512], ["H", 0.1667, 0.1667, 0.2512], ["H", 0.3333, 0.5, 0.2512], ["H", 0.5, 0.8333, 0.2512], ["H", 0.6667, 0.6667, 0.2512], ["H", 0.6667, 0.1667, 0.2512], ["H", 0.8333, 0.5, 0.2512], ["H", 0.0, 0.8333, 0.2512], ["H", 1.0, 0.3333, 0.2512], ["N", 0.0726, 0.3153, 0.7553], ["Al", 0.4558, 0.7415, 0.7504], ["Si", 0.3491, 0.4851, 0.7895], ["O", 0.2978, 0.1252, 0.9621], ["Si", 0.8442, 0.8104, 0.9513], ["Si", 0.6566, 0.5026, 0.9463], ["Si", 0.3205, 0.11, 0.732], ["N", 0.0125, 0.5033, 0.6246], ["N", 0.3343, 0.4775, 0.9034], ["O", 0.4282, 0.2315, 0.7111], ["N", 0.6076, 0.3357, 0.9591], ["O", 0.4087, 0.7013, 0.9623], ["Si", 0.4889, 0.0088, 0.664], ["O", 0.5209, 0.7514, 0.7168], ["N", 0.6808, 0.1137, 0.6727], ["N", 0.6929, 0.5193, 0.6129], ["Al", 0.2165, 0.0398, 0.6789], ["N", 0.1339, 0.564, 0.7222], ["Si", 0.8179, 0.5611, 0.8925], ["O", 0.7405, 0.7219, 0.7125], ["O", 0.2621, 0.7078, 0.8305], ["Si", 0.4066, 0.8456, 0.8248], ["Si", 0.7037, 0.994, 0.7581], ["Si", 0.1751, 0.2021, 0.6371], ["O", 0.4068, 0.8641, 0.902], ["N", 0.5846, 0.2436, 0.8482], ["Al", 0.3852, 0.6712, 0.6555], ["Si", 0.7177, 0.4992, 0.6457], ["Si", 0.71, 0.816, 0.6481], ["Si", 0.8212, 0.2335, 0.6908], ["O", 0.6802, 0.9706, 0.9185], ["N", 0.3854, 0.0786, 0.6607], ["O", 0.0724, 0.1411, 0.9231], ["O", 0.1811, 0.6137, 0.9183], ["N", 0.7992, 0.647, 0.9621], ["N", 0.3118, 0.3195, 0.7765], ["Si", 0.7144, 0.2514, 0.8684], ["O", 0.7663, 0.9718, 0.7287], ["O", 0.5728, 0.7093, 0.9158], ["O", 0.4106, 0.9136, 0.7943], ["O", 0.5166, 0.5891, 0.7947], ["N", 0.4511, 0.0621, 0.9316], ["Si", 0.773, 0.6128, 0.7279], ["Si", 0.6862, 0.8307, 0.7099], ["N", 0.2573, 0.5128, 0.676], ["N", 0.3906, 0.1115, 0.7629], ["O", 0.8458, 0.5912, 0.666], ["N", 0.8592, 0.8487, 0.917], ["O", 0.4237, 0.9657, 0.8464], ["Si", 0.133, 0.67, 0.6357], ["O", 0.264, 0.4756, 0.8174], ["N", 0.123, 0.3158, 0.6257], ["O", 0.7943, 0.515, 0.8119], ["Si", 0.2848, 0.3796, 0.687], ["Si", 0.984, 0.7042, 0.685], ["Al", 0.2854, 0.8934, 0.9227], ["O", 0.8357, 0.248, 0.7234], ["Si", 0.1103, 0.5142, 0.6869], ["Si", 0.4353, 0.9835, 0.7643], ["O", 0.9921, 0.5106, 0.9613], ["O", 0.4112, 0.8574, 0.6805], ["N", 0.3382, 0.2498, 0.6226], ["Si", 0.9531, 0.4108, 0.8563], ["Si", 0.1825, 0.4825, 0.9011], ["Al", 0.6899, 0.5795, 0.7939], ["Si", 0.1932, 0.4758, 0.7412], ["N", 0.8236, 0.4296, 0.8738], ["Si", 0.7283, 0.0052, 0.9525], ["O", 0.6003, 0.0073, 0.9668], ["N", 0.612, 0.8369, 0.7731], ["N", 0.7478, 0.7446, 0.8159], ["O", 0.5263, 0.8045, 0.8256], ["Al", 0.28, 0.8093, 0.7074], ["O", 0.745, 0.6051, 0.7601], ["O", 0.4542, 0.4575, 0.6893], ["N", 0.9595, 0.6498, 0.9149], ["N", 0.9413, 0.6592, 0.719], ["O", 0.8301, 0.7838, 0.6371], ["O", 0.5914, 0.048, 0.7517], ["N", 0.8807, 0.1507, 0.9592], ["Si", 0.5354, 0.6895, 0.9494], ["N", 0.1192, 0.6688, 0.6747], ["N", 0.6064, 0.5408, 0.856], ["O", 0.8282, 0.1297, 0.7732], ["N", 0.0843, 0.7851, 0.623], ["N", 0.0597, 0.0317, 0.6259], ["N", 0.8929, 0.417, 0.7667], ["O", 0.5409, 0.9903, 0.6322], ["Si", 0.9913, 0.3471, 0.6357], ["O", 0.997, 0.9384, 0.9639], ["Si", 0.5399, 0.0092, 0.9109], ["O", 0.8422, 0.2411, 0.8532], ["N", 0.0101, 0.4793, 0.8231], ["N", 0.0463, 0.8736, 0.6741], ["Si", 0.7433, 0.7191, 0.8527], ["O", 0.6712, 0.4578, 0.7143], ["O", 0.7339, 0.8886, 0.6783], ["N", 0.9662, 0.3536, 0.674], ["N", 0.1482, 0.9304, 0.91], ["N", 0.1837, 0.3398, 0.9603], ["O", 0.644, 0.1373, 0.8918], ["N", 0.2983, 0.7044, 0.6273], ["Al", 0.3339, 0.3924, 0.9368], ["Si", 0.7131, 0.0762, 0.6381], ["Si", 0.7169, 0.8453, 0.9012], ["N", 0.5117, 0.5256, 0.9579], ["O", 0.1778, 0.7849, 0.9544], ["Si", 0.1888, 0.2581, 0.7508], ["N", 0.1242, 0.479, 0.8671], ["O", 0.3974, 0.2845, 0.9226], ["N", 0.3283, 0.1267, 0.8177], ["O", 0.5518, 0.2089, 0.6146], ["Si", 0.4599, 0.2254, 0.6393], ["N", 0.3195, 0.5735, 0.7633], ["N", 0.2071, 0.2122, 0.6734], ["O", 0.0357, 0.6646, 0.7797], ["Al", 0.9998, 0.5851, 0.7465], ["O", 0.2621, 0.9692, 0.7117], ["O", 0.5494, 0.6916, 0.6468], ["N", 0.8358, 0.2159, 0.6226], ["Si", 0.5382, 0.3752, 0.6949], ["Si", 0.0085, 0.8712, 0.6393], ["Si", 0.4343, 0.1114, 0.8383], ["N", 0.8814, 0.7134, 0.8711], ["Si", 0.6154, 0.7644, 0.8046], ["Si", 0.9021, 0.2785, 0.7568], ["Si", 0.1792, 0.5404, 0.834], ["Si", 0.0379, 0.2463, 0.9402], ["Si", 0.9342, 0.5199, 0.797], ["O", 0.5484, 0.3757, 0.8001], ["O", 0.1784, 0.1212, 0.7365], ["Si", 0.4548, 0.2072, 0.943], ["O", 0.2502, 0.3769, 0.7222], ["O", 0.732, 0.9425, 0.627], ["N", 0.7111, 0.8367, 0.8679], ["Si", 0.3978, 0.2349, 0.7911], ["N", 0.6639, 0.5123, 0.9106], ["N", 0.7029, 0.8364, 0.9625], ["O", 0.0395, 0.3499, 0.9154], ["Al", 0.1397, 0.045, 0.9368], ["Si", 0.0667, 0.628, 0.9378], ["Al", 0.6374, 0.4185, 0.8361], ["O", 0.356, 0.84, 0.7426], ["Si", 0.982, 0.8073, 0.9007], ["Al", 0.5168, 0.5222, 0.8908], ["N", 0.5877, 0.3565, 0.6617]]}, "structure_after_r2scan": {"lattice_angstrom": [[9.567, 5.524, 0.0], [-9.567, 5.524, 0.0], [0.0, 0.0, 47.967]], "sites_fractional": [["Ga", 0.9992, 0.5039, 0.5841], ["Ga", 0.152, 0.8313, 0.5854], ["Ga", 0.0048, 0.0085, 0.586], ["Ga", 0.1645, 0.3396, 0.5862], ["Ga", 0.328, 0.6767, 0.5888], ["Ga", 0.3313, 0.1806, 0.5848], ["Ga", 0.5103, 0.503, 0.5851], ["Ga", 0.6688, 0.848, 0.5813], ["Ga", 0.4994, 0.0195, 0.586], ["Ga", 0.66, 0.34, 0.5858], ["Ga", 0.8204, 0.6551, 0.5857], ["Ga", 0.8366, 0.1791, 0.5827], ["N", 0.1657, 0.6725, 0.5711], ["N", 0.3249, 0.0036, 0.574], ["N", 0.1641, 0.1743, 0.5707], ["N", 0.3387, 0.5095, 0.5754], ["N", 0.4978, 0.8446, 0.574], ["N", 0.4979, 0.3385, 0.5694], ["N", 0.6648, 0.6781, 0.5718], ["N", 0.8386, 0.0103, 0.5717], ["N", 0.6672, 0.1725, 0.5705], ["N", 0.8337, 0.4991, 0.5703], ["N", 0.9862, 0.8326, 0.5719], ["N", 0.0036, 0.3414, 0.5702], ["Ga", 0.1664, 0.6671, 0.531], ["Ga", 0.3318, 0.0002, 0.5317], ["Ga", 0.1663, 0.1679, 0.5307], ["Ga", 0.3341, 0.5012, 0.5324], ["Ga", 0.4979, 0.8343, 0.5315], ["Ga", 0.5001, 0.3337, 0.5299], ["Ga", 0.6667, 0.6674, 0.5305], ["Ga", 0.8359, 0.0023, 0.5305], ["Ga", 0.6665, 0.1675, 0.5305], ["Ga", 0.8336, 0.4993, 0.5304], ["Ga", 0.9976, 0.833, 0.5313], ["Ga", 0.0012, 0.3349, 0.5302], ["N", 0.0, 0.5, 0.5174], ["N", 0.1667, 0.8333, 0.5174], ["N", 0.0, 0.0, 0.5174], ["N", 0.1667, 0.3333, 0.5174], ["N", 0.3333, 0.6667, 0.5174], ["N", 0.3333, 0.1667, 0.5174], ["N", 0.5, 0.5, 0.5174], ["N", 0.6667, 0.8333, 0.5174], ["N", 0.5, 0.0, 0.5174], ["N", 0.6667, 0.3333, 0.5174], ["N", 0.8333, 0.6667, 0.5174], ["N", 0.8333, 0.1667, 0.5174], ["Ga", 0.0, 0.5, 0.4766], ["Ga", 0.1667, 0.8333, 0.4766], ["Ga", 0.0, 0.0, 0.4766], ["Ga", 0.1667, 0.3333, 0.4766], ["Ga", 0.3333, 0.6667, 0.4766], ["Ga", 0.3333, 0.1667, 0.4766], ["Ga", 0.5, 0.5, 0.4766], ["Ga", 0.6667, 0.8333, 0.4766], ["Ga", 0.5, 0.0, 0.4766], ["Ga", 0.6667, 0.3333, 0.4766], ["Ga", 0.8333, 0.6667, 0.4766], ["Ga", 0.8333, 0.1667, 0.4766], ["N", 0.1667, 0.6667, 0.4633], ["N", 0.3333, 1.0, 0.4633], ["N", 0.1667, 0.1667, 0.4633], ["N", 0.3333, 0.5, 0.4633], ["N", 0.5, 0.8333, 0.4633], ["N", 0.5, 0.3333, 0.4633], ["N", 0.6667, 0.6667, 0.4633], ["N", 0.8333, 1.0, 0.4633], ["N", 0.6667, 0.1667, 0.4633], ["N", 0.8333, 0.5, 0.4633], ["N", 0.0, 0.8333, 0.4633], ["N", 1.0, 0.3333, 0.4633], ["Ga", 0.1667, 0.6667, 0.4225], ["Ga", 0.3333, 1.0, 0.4225], ["Ga", 0.1667, 0.1667, 0.4225], ["Ga", 0.3333, 0.5, 0.4225], ["Ga", 0.5, 0.8333, 0.4225], ["Ga", 0.5, 0.3333, 0.4225], ["Ga", 0.6667, 0.6667, 0.4225], ["Ga", 0.8333, 1.0, 0.4225], ["Ga", 0.6667, 0.1667, 0.4225], ["Ga", 0.8333, 0.5, 0.4225], ["Ga", 0.0, 0.8333, 0.4225], ["Ga", 1.0, 0.3333, 0.4225], ["N", 0.0, 0.5, 0.4092], ["N", 0.1667, 0.8333, 0.4092], ["N", 0.0, 0.0, 0.4092], ["N", 0.1667, 0.3333, 0.4092], ["N", 0.3333, 0.6667, 0.4092], ["N", 0.3333, 0.1667, 0.4092], ["N", 0.5, 0.5, 0.4092], ["N", 0.6667, 0.8333, 0.4092], ["N", 0.5, 0.0, 0.4092], ["N", 0.6667, 0.3333, 0.4092], ["N", 0.8333, 0.6667, 0.4092], ["N", 0.8333, 0.1667, 0.4092], ["Ga", 0.0, 0.5, 0.3684], ["Ga", 0.1667, 0.8333, 0.3684], ["Ga", 0.0, 0.0, 0.3684], ["Ga", 0.1667, 0.3333, 0.3684], ["Ga", 0.3333, 0.6667, 0.3684], ["Ga", 0.3333, 0.1667, 0.3684], ["Ga", 0.5, 0.5, 0.3684], ["Ga", 0.6667, 0.8333, 0.3684], ["Ga", 0.5, 0.0, 0.3684], ["Ga", 0.6667, 0.3333, 0.3684], ["Ga", 0.8333, 0.6667, 0.3684], ["Ga", 0.8333, 0.1667, 0.3684], ["N", 0.1667, 0.6667, 0.355], ["N", 0.3333, 1.0, 0.355], ["N", 0.1667, 0.1667, 0.355], ["N", 0.3333, 0.5, 0.355], ["N", 0.5, 0.8333, 0.355], ["N", 0.5, 0.3333, 0.355], ["N", 0.6667, 0.6667, 0.355], ["N", 0.8333, 1.0, 0.355], ["N", 0.6667, 0.1667, 0.355], ["N", 0.8333, 0.5, 0.355], ["N", 0.0, 0.8333, 0.355], ["N", 1.0, 0.3333, 0.355], ["H", 0.3333, 1.0, 0.3337], ["H", 0.1667, 0.1667, 0.3337], ["H", 0.3333, 0.5, 0.3337], ["H", 0.5, 0.8333, 0.3337], ["H", 0.6667, 0.6667, 0.3337], ["H", 0.6667, 0.1667, 0.3337], ["H", 0.8333, 0.5, 0.3337], ["H", 0.0, 0.8333, 0.3337], ["H", 1.0, 0.3333, 0.3337], ["Ga", 0.9994, 0.4947, 0.999], ["Ga", 0.1699, 0.8213, 0.9964], ["Ga", 0.0006, 0.9891, 0.0021], ["Ga", 0.1707, 0.3328, 0.9982], ["Ga", 0.3423, 0.6645, 0.9993], ["Ga", 0.3264, 0.1558, 0.001], ["Ga", 0.4985, 0.4949, 0.9996], ["Ga", 0.6709, 0.828, 0.0035], ["Ga", 0.5148, 0.9971, 0.0004], ["Ga", 0.6594, 0.3255, 0.9974], ["Ga", 0.8296, 0.653, 0.0008], ["Ga", 0.8447, 0.1687, 0.9984], ["N", 0.1718, 0.6612, 0.0117], ["N", 0.3377, 0.9901, 0.0109], ["N", 0.1633, 0.1594, 0.0135], ["N", 0.3355, 0.497, 0.0135], ["N", 0.504, 0.8291, 0.0149], ["N", 0.4931, 0.3256, 0.0133], ["N", 0.6654, 0.6586, 0.0149], ["N", 0.8377, 0.9975, 0.0142], ["N", 0.6752, 0.1697, 0.0128], ["N", 0.8293, 0.488, 0.0131], ["N", 0.0043, 0.821, 0.0131], ["N", 0.005, 0.3329, 0.013], ["Ga", 0.1675, 0.6661, 0.0531], ["Ga", 0.3336, 0.9976, 0.0532], ["Ga", 0.1663, 0.1667, 0.0541], ["Ga", 0.3337, 0.4996, 0.0538], ["Ga", 0.4998, 0.8326, 0.0548], ["Ga", 0.4996, 0.3331, 0.0538], ["Ga", 0.666, 0.665, 0.0548], ["Ga", 0.8341, 0.0008, 0.0545], ["Ga", 0.6687, 0.1686, 0.0535], ["Ga", 0.8323, 0.4975, 0.0536], ["Ga", 0.0009, 0.8309, 0.0539], ["Ga", 0.0006, 0.3333, 0.0535], ["N", 0.0, 0.5, 0.0675], ["N", 0.1667, 0.8333, 0.0675], ["N", 0.0, 0.0, 0.0675], ["N", 0.1667, 0.3333, 0.0675], ["N", 0.3333, 0.6667, 0.0675], ["N", 0.3333, 0.1667, 0.0675], ["N", 0.5, 0.5, 0.0675], ["N", 0.6667, 0.8333, 0.0675], ["N", 0.5, 0.0, 0.0675], ["N", 0.6667, 0.3333, 0.0675], ["N", 0.8333, 0.6667, 0.0675], ["N", 0.8333, 0.1667, 0.0675], ["Ga", 0.0, 0.5, 0.1083], ["Ga", 0.1667, 0.8333, 0.1083], ["Ga", 0.0, 0.0, 0.1083], ["Ga", 0.1667, 0.3333, 0.1083], ["Ga", 0.3333, 0.6667, 0.1083], ["Ga", 0.3333, 0.1667, 0.1083], ["Ga", 0.5, 0.5, 0.1083], ["Ga", 0.6667, 0.8333, 0.1083], ["Ga", 0.5, 0.0, 0.1083], ["Ga", 0.6667, 0.3333, 0.1083], ["Ga", 0.8333, 0.6667, 0.1083], ["Ga", 0.8333, 0.1667, 0.1083], ["N", 0.1667, 0.6667, 0.1216], ["N", 0.3333, 1.0, 0.1216], ["N", 0.1667, 0.1667, 0.1216], ["N", 0.3333, 0.5, 0.1216], ["N", 0.5, 0.8333, 0.1216], ["N", 0.5, 0.3333, 0.1216], ["N", 0.6667, 0.6667, 0.1216], ["N", 0.8333, 1.0, 0.1216], ["N", 0.6667, 0.1667, 0.1216], ["N", 0.8333, 0.5, 0.1216], ["N", 0.0, 0.8333, 0.1216], ["N", 1.0, 0.3333, 0.1216], ["Ga", 0.1667, 0.6667, 0.1624], ["Ga", 0.3333, 1.0, 0.1624], ["Ga", 0.1667, 0.1667, 0.1624], ["Ga", 0.3333, 0.5, 0.1624], ["Ga", 0.5, 0.8333, 0.1624], ["Ga", 0.5, 0.3333, 0.1624], ["Ga", 0.6667, 0.6667, 0.1624], ["Ga", 0.8333, 1.0, 0.1624], ["Ga", 0.6667, 0.1667, 0.1624], ["Ga", 0.8333, 0.5, 0.1624], ["Ga", 0.0, 0.8333, 0.1624], ["Ga", 1.0, 0.3333, 0.1624], ["N", 0.0, 0.5, 0.1758], ["N", 0.1667, 0.8333, 0.1758], ["N", 0.0, 0.0, 0.1758], ["N", 0.1667, 0.3333, 0.1758], ["N", 0.3333, 0.6667, 0.1758], ["N", 0.3333, 0.1667, 0.1758], ["N", 0.5, 0.5, 0.1758], ["N", 0.6667, 0.8333, 0.1758], ["N", 0.5, 0.0, 0.1758], ["N", 0.6667, 0.3333, 0.1758], ["N", 0.8333, 0.6667, 0.1758], ["N", 0.8333, 0.1667, 0.1758], ["Ga", 0.0, 0.5, 0.2166], ["Ga", 0.1667, 0.8333, 0.2166], ["Ga", 0.0, 0.0, 0.2166], ["Ga", 0.1667, 0.3333, 0.2166], ["Ga", 0.3333, 0.6667, 0.2166], ["Ga", 0.3333, 0.1667, 0.2166], ["Ga", 0.5, 0.5, 0.2166], ["Ga", 0.6667, 0.8333, 0.2166], ["Ga", 0.5, 0.0, 0.2166], ["Ga", 0.6667, 0.3333, 0.2166], ["Ga", 0.8333, 0.6667, 0.2166], ["Ga", 0.8333, 0.1667, 0.2166], ["N", 0.1667, 0.6667, 0.2299], ["N", 0.3333, 1.0, 0.2299], ["N", 0.1667, 0.1667, 0.2299], ["N", 0.3333, 0.5, 0.2299], ["N", 0.5, 0.8333, 0.2299], ["N", 0.5, 0.3333, 0.2299], ["N", 0.6667, 0.6667, 0.2299], ["N", 0.8333, 1.0, 0.2299], ["N", 0.6667, 0.1667, 0.2299], ["N", 0.8333, 0.5, 0.2299], ["N", 0.0, 0.8333, 0.2299], ["N", 1.0, 0.3333, 0.2299], ["H", 0.3333, 1.0, 0.2512], ["H", 0.1667, 0.1667, 0.2512], ["H", 0.3333, 0.5, 0.2512], ["H", 0.5, 0.8333, 0.2512], ["H", 0.6667, 0.6667, 0.2512], ["H", 0.6667, 0.1667, 0.2512], ["H", 0.8333, 0.5, 0.2512], ["H", 0.0, 0.8333, 0.2512], ["H", 1.0, 0.3333, 0.2512], ["N", 0.0647, 0.3005, 0.7543], ["Al", 0.4471, 0.7284, 0.7503], ["Si", 0.3409, 0.4723, 0.7892], ["O", 0.2917, 0.1186, 0.9622], ["Si", 0.8402, 0.8034, 0.951], ["Si", 0.6528, 0.4949, 0.9461], ["Si", 0.3153, 0.0997, 0.7317], ["N", 0.0063, 0.4955, 0.6245], ["N", 0.3306, 0.4691, 0.9031], ["O", 0.4219, 0.2218, 0.7107], ["N", 0.6026, 0.3281, 0.9594], ["O", 0.4057, 0.6954, 0.9624], ["Si", 0.482, 0.9989, 0.6634], ["O", 0.511, 0.7356, 0.7165], ["N", 0.6742, 0.103, 0.6722], ["N", 0.6858, 0.5134, 0.6128], ["Al", 0.2105, 0.0317, 0.6787], ["N", 0.125, 0.5507, 0.7218], ["Si", 0.8129, 0.5519, 0.8922], ["O", 0.7345, 0.7109, 0.712], ["O", 0.2519, 0.6936, 0.8287], ["Si", 0.3971, 0.8318, 0.8242], ["Si", 0.6956, 0.981, 0.7577], ["Si", 0.1697, 0.1947, 0.637], ["O", 0.4015, 0.8571, 0.902], ["N", 0.5841, 0.2279, 0.8463], ["Al", 0.3783, 0.6599, 0.6549], ["Si", 0.7122, 0.4905, 0.6455], ["Si", 0.7011, 0.8045, 0.6472], ["Si", 0.8143, 0.2237, 0.6904], ["O", 0.6746, 0.9625, 0.9182], ["N", 0.3794, 0.0701, 0.6602], ["O", 0.0693, 0.134, 0.9232], ["O", 0.1765, 0.6039, 0.9183], ["N", 0.7955, 0.6403, 0.9619], ["N", 0.3047, 0.3073, 0.7761], ["Si", 0.7093, 0.2387, 0.8683], ["O", 0.7561, 0.9584, 0.728], ["O", 0.5684, 0.7004, 0.916], ["O", 0.4031, 0.9019, 0.7937], ["O", 0.5082, 0.5763, 0.7938], ["N", 0.4434, 0.0525, 0.9323], ["Si", 0.7671, 0.6028, 0.7279], ["Si", 0.676, 0.8165, 0.7095], ["N", 0.2507, 0.5032, 0.6756], ["N", 0.3854, 0.1012, 0.7625], ["O", 0.839, 0.5851, 0.6658], ["N", 0.8539, 0.8409, 0.9167], ["O", 0.4129, 0.9509, 0.8459], ["Si", 0.1269, 0.6623, 0.6356], ["O", 0.2557, 0.4613, 0.8171], ["N", 0.1174, 0.3083, 0.6255], ["O", 0.7893, 0.5034, 0.8117], ["Si", 0.2793, 0.3706, 0.6867], ["Si", 0.978, 0.6962, 0.685], ["Al", 0.2782, 0.8846, 0.9226], ["O", 0.8295, 0.2365, 0.7229], ["Si", 0.1037, 0.5047, 0.6866], ["Si", 0.4276, 0.9718, 0.7639], ["O", 0.9889, 0.5033, 0.9613], ["O", 0.4047, 0.8468, 0.6797], ["N", 0.333, 0.2421, 0.6227], ["Si", 0.9475, 0.3989, 0.8564], ["Si", 0.1793, 0.4743, 0.9009], ["Al", 0.6797, 0.5635, 0.7939], ["Si", 0.1841, 0.4632, 0.7409], ["N", 0.8155, 0.4186, 0.8729], ["Si", 0.7254, 0.9989, 0.9521], ["O", 0.5982, 0.0018, 0.9666], ["N", 0.6046, 0.8241, 0.7727], ["N", 0.7388, 0.73, 0.8156], ["O", 0.5173, 0.7914, 0.8249], ["Al", 0.2751, 0.8009, 0.7069], ["O", 0.7381, 0.5935, 0.76], ["O", 0.4487, 0.4474, 0.6885], ["N", 0.9547, 0.6402, 0.9146], ["N", 0.9352, 0.6488, 0.7188], ["O", 0.8248, 0.7777, 0.6362], ["O", 0.5837, 0.0355, 0.7512], ["N", 0.8777, 0.145, 0.9589], ["Si", 0.5314, 0.6826, 0.9495], ["N", 0.1122, 0.6592, 0.6744], ["N", 0.6008, 0.5272, 0.8557], ["O", 0.8208, 0.1165, 0.7726], ["N", 0.0785, 0.7775, 0.6227], ["N", 0.0543, 0.0246, 0.6256], ["N", 0.8866, 0.4049, 0.7663], ["O", 0.5341, 0.9827, 0.6315], ["Si", 0.9849, 0.339, 0.6356], ["O", 0.9925, 0.9318, 0.9638], ["Si", 0.5334, 0.0013, 0.9116], ["O", 0.8398, 0.2279, 0.8548], ["N", 0.0015, 0.4624, 0.8228], ["N", 0.04, 0.8653, 0.6738], ["Si", 0.7361, 0.7068, 0.8525], ["O", 0.665, 0.4477, 0.7142], ["O", 0.7202, 0.8723, 0.6776], ["N", 0.9594, 0.3444, 0.6736], ["N", 0.1418, 0.9217, 0.9099], ["N", 0.1806, 0.336, 0.96], ["O", 0.6365, 0.1326, 0.8929], ["N", 0.2916, 0.6961, 0.6271], ["Al", 0.3309, 0.386, 0.9366], ["Si", 0.7064, 0.0668, 0.6378], ["Si", 0.7104, 0.8348, 0.9008], ["N", 0.5081, 0.5191, 0.958], ["O", 0.1731, 0.7766, 0.954], ["Si", 0.1831, 0.2461, 0.7503], ["N", 0.1192, 0.4706, 0.8669], ["O", 0.394, 0.2778, 0.9227], ["N", 0.3234, 0.1188, 0.8176], ["O", 0.548, 0.2034, 0.6143], ["Si", 0.4551, 0.2174, 0.6391], ["N", 0.3091, 0.5608, 0.7632], ["N", 0.1996, 0.2026, 0.6732], ["O", 0.0306, 0.6515, 0.7797], ["Al", 0.9938, 0.5742, 0.7465], ["O", 0.2568, 0.9598, 0.7109], ["O", 0.541, 0.6794, 0.6448], ["N", 0.8306, 0.2064, 0.6225], ["Si", 0.5327, 0.3654, 0.6947], ["Si", 0.0027, 0.864, 0.6391], ["Si", 0.43, 0.0989, 0.8371], ["N", 0.8753, 0.7039, 0.8711], ["Si", 0.6079, 0.7513, 0.8043], ["Si", 0.8951, 0.2659, 0.7565], ["Si", 0.171, 0.5269, 0.8335], ["Si", 0.0348, 0.2397, 0.9399], ["Si", 0.9277, 0.5069, 0.7969], ["O", 0.5446, 0.3655, 0.7993], ["O", 0.1723, 0.1098, 0.7358], ["Si", 0.4496, 0.1993, 0.9431], ["O", 0.2454, 0.367, 0.7218], ["O", 0.7233, 0.9325, 0.6264], ["N", 0.698, 0.8204, 0.8676], ["Si", 0.3937, 0.2256, 0.791], ["N", 0.6598, 0.504, 0.9106], ["N", 0.6993, 0.8301, 0.9623], ["O", 0.0357, 0.3414, 0.9148], ["Al", 0.1345, 0.0365, 0.9368], ["Si", 0.0624, 0.6195, 0.9376], ["Al", 0.6384, 0.4074, 0.8368], ["O", 0.348, 0.8283, 0.7419], ["Si", 0.9766, 0.7981, 0.9004], ["Al", 0.5132, 0.514, 0.8906], ["N", 0.5835, 0.3473, 0.6615]]}, "definitions": "The barrier for holes is the channel's valence edge less the insulator's, and that for electrons is the insulator's conduction edge less the channel's. By our own rule, the glass's valence edge passes over one filled level for every 20 anions, which in oxides usually puts it 0.2 to 0.7 eV under the highest, and with nitrogen can put it further. Its conduction edge passes over up to as many empty levels that are spread over fewer than ten atoms.", "run_times": ["r²SCAN and HSE06 on the channel's crystal (4 atoms): 11 s on 16 vCPUs (Intel Xeon).", "melt, quench and vibrations of the glass with PET-MAD, 6 runs (126 atoms): 1,090 to 1,171 s each on 4 vCPUs (Intel Xeon).", "r²SCAN relaxation of the glass in the DFT code, 5 runs (126 atoms): 115 to 308 s each on 16 vCPUs (AMD EPYC, Intel Xeon).", "levels of the glass in the DFT code, once with HSE06 and twice with dielectric-dependent PBE0, 5 runs (126 atoms): 149 to 231 s each on 16 vCPUs (AMD EPYC).", "r²SCAN relaxation of the glass in the DFT code, with no result: 765 s on 16 vCPUs (Intel Xeon).", "melt and quench of the insulator on the channel with PET-MAD, 10 runs (314 atoms): 1,015 to 2,697 s each on 16 vCPUs (AMD EPYC, Intel Xeon).", "r²SCAN relaxation of the stack in the DFT code, 10 runs (404 atoms): 300 to 1,037 s each on 16 vCPUs (AMD EPYC, Intel Xeon)."]}